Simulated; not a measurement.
{"formula": "Cs2Cu2P6O18·8H2O", "space_group": "P-1", "property": "magnetic ground state among collinear orders", "method": {"name": "r²SCAN+U (U = 3 eV on Cu)", "program": "dft", "known_error": "It can choose the wrong order, or give one to a crystal that really has none, and on three antiferromagnets of divalent Cu in our tests, r²SCAN with a U made the strongest coupling 1.3 to 1.9 times the measured one. Its competing phases and elements may have used one too. Put on one zero, their energies agreed within 0.13 meV per atom in nine of ten, but about one magnetic run in fifty ended in another state."}, "notes": ["The formula unit of a net moment is CsCuH₈P₃O₁₃.", "The moments are spins alone, and a site's is that within a sphere whose radius is about 0.4 of its atom's shortest bond.", "A label such as Cu1 counts that element's sites, in the structure's order.", "In our tests on ten oxides and oxychlorides of divalent Cu, the gap in r²SCAN with a U missed measured ones by 0.4 eV on average, and was from 1.0 too narrow to 0.4 too wide."], "caution": "Some of these results are doubtful; see the notes after them.", "values": {"magnetic_order": "ferromagnetic", "kind_of_order_is_decided_in_this_method": false, "net_moment_μB_per_formula_unit": 1.0, "magnetisation_T": 0.039, "site_moments_μB": {"Cu1": 0.77, "Cu2": 0.78, "O9": 0.04}, "list_of_orders": [{"order": "spins opposed in none of the Cu1–Cu2 pairs at 6.17 Å, all at 7.56 Å and all of the Cu1–Cu1 pairs at 7.56 Å", "energy_meV_per_magnetic_atom": -0.2}, {"order": "spins opposed in none of the Cu1–Cu2 pairs at 6.17 Å, none at 7.56 Å and all of the Cu1–Cu1 pairs at 7.56 Å", "energy_meV_per_magnetic_atom": -0.2}, {"order": "spins opposed in half of the Cu1–Cu2 pairs at 6.17 Å, half at 7.56 Å and all of the Cu1–Cu1 pairs at 7.56 Å", "energy_meV_per_magnetic_atom": -0.2}, {"order": "spins opposed in all of the Cu1–Cu2 pairs at 6.17 Å, all at 7.56 Å and all of the Cu1–Cu1 pairs at 7.56 Å", "energy_meV_per_magnetic_atom": -0.2}, {"order": "parallel spins", "energy_meV_per_magnetic_atom": 0}]}, "structure": {"cell": {"a": 7.564, "b": 8.601, "c": 9.793, "alpha": 101.96, "beta": 91.25, "gamma": 106.33}, "sites": [["Cs", "2i", 0.2236, 0.4122, 0.828], ["Cu", "1a", 0, 0, 0], ["Cu", "1h", 0.5, 0.5, 0.5], ["H", "2i", 0.0352, 0.9038, 0.7445], ["H", "2i", 0.114, 1.0016, 0.2412], ["H", "2i", 0.1643, 0.7761, 0.0369], ["H", "2i", 0.1777, 0.3094, 0.4593], ["H", "2i", 0.2559, 0.8795, 0.9245], ["H", "2i", 0.3092, 0.1961, 0.4373], ["H", "2i", 0.3166, 0.3058, 0.1419], ["H", "2i", 0.3917, 0.16, 0.0741], ["P", "2i", 0.2214, 0.7268, 0.5541], ["P", "2i", 0.3021, 0.6498, 0.2589], ["P", "2i", 0.4906, 1.0008, 0.2824], ["O", "2i", 0.01, 0.0039, 0.7994], ["O", "2i", 0.0441, 0.7218, 0.6178], ["O", "2i", 0.139, 0.836, 0.9666], ["O", "2i", 0.1814, 0.6934, 0.388], ["O", "2i", 0.1879, 0.6372, 0.1293], ["O", "2i", 0.2949, 0.2994, 0.497], ["O", "2i", 0.3053, 0.2203, 0.0567], ["O", "2i", 0.3117, 0.0303, 0.3232], ["O", "2i", 0.3302, 0.6185, 0.5923], ["O", "2i", 0.3542, 0.9144, 0.5884], ["O", "2i", 0.3747, 0.5102, 0.2748], ["O", "2i", 0.4401, 0.9546, 0.8491], ["O", "2i", 0.48, 0.8115, 0.2825]], "relaxed_in": "r²SCAN+U (U = 3 eV on Cu)", "starting_structure": "a measured one from the Crystallography Open Database"}, "ground_state": {"method": "r²SCAN+U", "program": "dft", "energy_above_hull_meV_per_atom": 27}, "notes_on_the_results": {"notes": ["By their coarse meshes of k-points, the list's energies can be several meV off.", "The lowest orders that were compared lie within 1 meV per magnetic atom of each other, so in this method the crystal would order only below about 10 K, if at all, unless other pairs of spins couple more strongly.", "The magnetic order is undecided, since the lowest states are too close to rank with confidence. One of them has opposed spins and no net moment, and the values are for another.", "No state is clearly lower than this one, of those found from 11 collinear starts. The list's distances and energies, per Cu, are from rougher runs with fewer k-points, on the structure relaxed from parallel spins. With the full k-points, and relaxed only where that promised a gain, the best other state lies 0.2 meV per Cu lower. That is so slight that parallel spins are shown by convention. The gap depends on the order: in r²SCAN+U and on the same k-points, another state, with opposed spins and no net moment, has a gap that is 0.06 eV wider. The list leaves out further states, from −0.2 up.", "The electrons with a U may settle in several states, and this is the lowest that a search found in this cell."]}}